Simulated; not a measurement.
{"formula": "Cu2BeSnS4", "space_group": "I-42m", "property": "electric field gradients and quadrupole couplings", "method": {"name": "r²SCAN", "program": "dft", "known_error": "In our tests on 74 crystals, 83 quadrupole couplings of various elements lay typically 10% from the measured ones, and within 25% four times in five, though small ones can be far off."}, "notes": ["The gradients are for atoms at rest. Vzz is the tensor's principal value of largest size. A coupling is the size of eQVzz/h, for the isotope's tabulated quadrupole moment Q (Stone, IAEA, INDC(NDS)-0833, 2021).", "Spin–orbit coupling is left out, which can move the gradients at and beside Sn. In our tests it moved some heavy elements' by next to nothing, and Bi's in Bi₂Se₃ by over half.", "The remaining notes are on the crystal's structure and ground state.", "The ground state's two gaps alone don't show whether spin–orbit coupling has inverted the bands.", "r²SCAN puts Cu's and Ag's filled d levels too high, so such a compound's gap is typically 0.6 to 1.1 eV too narrow, and can close."], "structure": {"cell": {"a": 5.23, "c": 10.708}, "sites": [["Cu", "4d", 0, 0.5, 0.25], ["Be", "2a", 0, 0, 0], ["Sn", "2b", 0, 0, 0.5], ["S", "8i", 0.2243, 0.2243, 0.1255]], "relaxed_in": "r²SCAN", "starting_structure": "a calculated one, made by putting other elements into a structure from the Materials Project or the Crystallography Open Database and relaxing it with the learned potential PET-OMat"}, "values": {"sites": {"Cu": {"Vzz_1e21_V_per_m2": -1.87, "asymmetry": 0.0, "Vzz_axis": "along c", "isotope": "63Cu", "quadrupole_coupling_size_MHz": 9.96, "highest_NQR_line_MHz": 4.98}, "Be": {"Vzz_1e21_V_per_m2": -0.011, "asymmetry": 0.0, "isotope": "9Be", "quadrupole_coupling_size_MHz": 0.014, "highest_NQR_line_MHz": 0.007}, "Sn": {"Vzz_1e21_V_per_m2": 5.89, "asymmetry": 0.0}, "S": {"Vzz_1e21_V_per_m2": 11.8, "asymmetry": 0.34, "isotope": "33S", "quadrupole_coupling_size_MHz": 19.8, "highest_NQR_line_MHz": 10.1}}}, "ground_state": {"method": "r²SCAN", "program": "dft", "energy_above_hull_meV_per_atom": 26, "magnetic_order": "none"}, "notes_on_the_results": {"notes": ["By Löwdin's projections, Cu's d orbitals hold 9.80 electrons, and dxy + dx²−y² − (dxz + dyz)/2 − dz² is −0.02, with z along the axis of Vzz. These counts move charge from anions to cations, so they compare only between sites with like neighbours, and to about 0.03 electron. A positive imbalance makes Vzz more positive, but uneven p orbitals, which aren't counted, often outweigh it."]}, "run_times": {"this_property": ["r²SCAN single point with electric field gradients (8 atoms, 245 k-points): 11 s on 4 vCPUs (Intel Xeon).", "r²SCAN single point (8 atoms, 245 k-points): 13 s on 4 vCPUs (Intel Xeon).", "Together these used 96 vCPU-seconds."]}}